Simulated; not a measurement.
{"formula": "Ca2Au2Sn3", "space_group": "C2/m", "property": "Mössbauer parameters", "of": {"nucleus": "119Sn"}, "method": {"name": "r²SCAN", "program": "dft", "known_error": "In our tests its isomer shifts missed 27 measured ones by 0.12 mm/s on average, and its splittings were typically a quarter off, and too large for tin(II)."}, "notes": ["The parameters are for atoms at rest. Velocities are for the γ ray of 23.87 keV. The splitting has the sign of eQVzz, for the excited level's tabulated quadrupole moment Q of −132 mb (Stone, IAEA, INDC(NDS)-0833, 2021). A site's number counts its element's sites in the structure's order.", "The isomer shift is against CaSnO₃ or SnO₂, from the density at the nucleus by a straight line that is fitted to the measured shifts of 27 sites. How well it ranks similar crystals hasn't been tested.", "Spin–orbit coupling is left out, which can move the gradients at and beside Au and Sn. In our tests it moved some heavy elements' by next to nothing, and Bi's in Bi₂Se₃ by over half.", "Where the asymmetry is near 1, the signs and Vzz's axis say little.", "The remaining notes are on the crystal's structure and ground state.", "r²SCAN puts grey tin, the reference for Sn, about 0.1 eV per atom too far below white tin, the metal (against the real difference in Mehl et al., arXiv:2010.07168). So a metal's formation energy can be about 0.1 eV too high for each Sn atom, as our fit to measured intermetallics also finds, with a wide scatter. That changes its energy above the hull only where elemental Sn is a competing phase."], "structure": {"cell": {"a": 11.025, "b": 4.379, "c": 7.752, "beta": 111.79}, "sites": [["Ca", "4i", 0.3537, 0, 0.1974], ["Au", "4i", 0.3388, 0, 0.7694], ["Sn", "2a", 0, 0, 0], ["Sn", "4i", 0.1163, 0, 0.4442]], "relaxed_in": "r²SCAN", "starting_structure": "a calculated one from the Alexandria database"}, "values": {"sites": {"Sn1": {"isomer_shift_mm_per_s": 2.23, "quadrupole_splitting_mm_per_s": 1.73, "Vzz_1e21_V_per_m2": -18.8, "asymmetry": 0.83, "Vzz_axis": "at 77° to its shortest bond (to Au)"}, "Sn2": {"isomer_shift_mm_per_s": 2.28, "quadrupole_splitting_mm_per_s": -0.59, "Vzz_1e21_V_per_m2": 7.04, "asymmetry": 0.22, "Vzz_axis": "along a"}}, "mean_isomer_shift_mm_per_s": 2.26}, "ground_state": {"method": "r²SCAN", "program": "dft", "energy_above_hull_meV_per_atom": 133, "magnetic_order": "none"}, "notes_on_the_results": {"notes": ["By Löwdin's projections, Sn1's valence shell holds 1.56 s and 3.00 p electrons, of which the p orbital along the axis of Vzz holds 1.18 electrons, and the two across it 0.91 each on average; Sn2's valence shell holds 1.57 s and 2.84 p electrons, of which the p orbital along the axis of Vzz holds 0.84 electrons, and the two across it 1.00 each on average. These counts move charge from anions to cations, so they compare only between sites with like neighbours, and to about 0.03 electron. In our tests such counts followed large changes of a gradient, but not always those of about 10%. In a few test crystals an s electron was worth about +3.6 mm/s of shift, and a p electron −0.4."]}, "run_times": {"this_property": ["r²SCAN single point with electric field gradients, 2 runs (7 atoms): 22 s (1,176 k-points) and 52 s (2,304 k-points) on 16 vCPUs (Intel Xeon).", "r²SCAN single point (7 atoms, 525 k-points): 16 s on 16 vCPUs (Intel Xeon).", "Together these used 24 vCPU-minutes."]}}